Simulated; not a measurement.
{"formula": "Rb2NaPuOF5", "space_group": "I4mm", "property": "orbital make-up of the electronic states", "method": {"name": "r²SCAN+U (U = 1 eV on Pu), with Löwdin's projections of the states", "program": "dft", "known_error": "We haven't tested it with a U on an f shell, and without a U another choice of orbitals often changes a share by 10 to 60% of itself, and typically moves a centre by 0.1 eV, or by 0.3 for an early metal's d and 0.7 for a metal's p."}, "notes": ["The DFT code projects the states on free atoms' orbitals, made orthogonal by Löwdin's method, and our own script averages over energy, so counts and shares are approximate.", "A shell's centre is the mean energy of the middle 80% of its filled states, over all its element's atoms, and its marks are the means around their 10% and 90% points. Its count includes its share of the bonds, so a formally empty shell has one too.", "What a shell has below the lowest energy that is counted, as in the 2s bands of N, O and F, is left out, so its count can be short.", "Energies are from the valence-band top, and states are counted down to −12 eV, or −17 for Rb 4p. A shell may have gaps between its marks, so its centre is a mean and needn't be a level. Weight in a distant band can pull a mark far out, and the centre too.", "The U lowers the filled states of the shell that it acts on and raises the empty ones, so these figures depend on its size.", "In reality the 5f states of Pu are much changed by spin–orbit coupling and by correlation, which are left out, so their figures are only a rough guide.", "The shares of the highest filled and the lowest empty state are means over any states that are degenerate with them. Those within 0.3 eV can differ, since a flatter band nearby can outweigh that state.", "The rest of the states lies in shells that aren't named, such as most elements' outer s, or in no orbital, as between the atoms. Most metals' empty p shells aren't projected on, so their neighbours' counts and shares take in part of that weight.", "The d shell of Pu is wide enough to take in part of the neighbours' states, so its weight in the filled states can be too high.", "These states are calculated without spin–orbit coupling, which would split Rb 4p.", "The remaining notes are on the crystal's structure and ground state.", "With spin–orbit coupling a gap in r²SCAN+U is usually too narrow, so it needn't be nearer the real one than the gap without.", "r²SCAN+U can choose the wrong magnetic order, or give one to a crystal that really has none."], "caution": "The crystal's structure or ground state is in some doubt; see the notes after the results.", "values": {"filled_shells": {"Rb 4p": {"electrons_per_atom": 5.9, "centre_eV": -10.08, "lower_mark_eV": -10.2, "upper_mark_eV": -10.0}, "Pu 6d": {"electrons_per_atom": 1.3, "centre_eV": -4.06, "lower_mark_eV": -6.8, "upper_mark_eV": -1.6}, "Pu 5f": {"electrons_per_atom": 4.8, "centre_eV": -0.95, "lower_mark_eV": -3.7, "upper_mark_eV": 0.0}, "O 2p": {"electrons_per_atom": 4.7, "centre_eV": -1.77, "lower_mark_eV": -2.9, "upper_mark_eV": -0.8}, "F 2p": {"electrons_per_atom": 5.6, "centre_eV": -4.05, "lower_mark_eV": -4.8, "upper_mark_eV": -3.4}}, "shares_within_0.3_eV_of_the_valence_band_top_percent": {"Pu 5f": 71, "O 2p": 19, "F 2p": 5, "Pu 6d": 2, "the rest": 3}, "shares_within_0.3_eV_of_the_conduction_band_bottom_percent": {"Pu 5f": 79, "O 2p": 9, "F 2p": 6, "Pu 6d": 2, "the rest": 4}, "shares_of_the_highest_filled_state_percent": {"Pu 5f": 80, "O 2p": 13, "F 2p": 3, "Pu 6d": 1, "the rest": 2}, "shares_of_the_lowest_empty_state_percent": {"Pu 5f": 84, "O 2p": 6, "F 2p": 5, "Pu 6d": 2, "the rest": 3}, "other_spins_edge_below_the_valence_band_top_eV": 1.29, "other_spins_edge_above_the_conduction_band_bottom_eV": 1.32, "top_and_bottom_have_opposite_spins": false}, "structure": {"cell": {"a": 6.357, "c": 8.833}, "sites": [["Rb", "4b", 0, 0.5, 0], ["Na", "2a", 0, 0, 0.24], ["Pu", "2a", 0, 0, 0.7582], ["O", "2a", 0, 0, 0.9773], ["F", "2a", 0, 0, 0.5048], ["F", "8c", 0.2509, 0.2509, 0.2465]], "relaxed_in": "r²SCAN+U (U = 1 eV on Pu)", "starting_structure": "a calculated one from the Open Quantum Materials Database"}, "ground_state": {"method": "r²SCAN+U", "program": "dft", "energy_above_hull_meV_per_atom": 69, "magnetic_order": "ferromagnetic", "kind_of_order_is_decided_in_this_method": false}, "notes_on_the_results": {"notes": ["The highest energy at which Rb 4p holds most of the states is −9.89 eV, and the next band begins 4.65 eV above that.", "The remaining notes are on the crystal's structure and ground state.", "The ground state's moments on plutonium are the spins alone, without the orbital moments that spin–orbit coupling brings. The real moments on plutonium, and their order, may be quite different, or they may vanish.", "The magnetic order is undecided, since the lowest states are too close to rank with confidence.", "An order of the f orbitals strains the crystal by up to 1.3% and shifts atoms by up to 0.07 Å, which is averaged out in the structure that is given.", "The electrons with a U may settle in several states, and this is the lowest that a search found in this cell. An order of f orbitals can distort a crystal far more here than it really does."]}, "run_times": {"this_property": ["r²SCAN+U single point with density of states (10 atoms, 6×6×6 k-mesh, 13×13×13 k-mesh for the density of states, spin-polarised): 90 s on 16 vCPUs (Intel Xeon)."]}}